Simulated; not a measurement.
{"formula": "CoPd6Pt", "space_group": "C2/m", "property": "magnetic ground state among collinear orders", "method": {"name": "r²SCAN", "program": "dft", "known_error": "On metals of V to Ni other than oxides and halides in our tests, it told rightly whether a magnet has a net moment or is an antiferromagnet in 82 of 96, made strong magnets' net moments 14% too large on average, and gave moments to 13 of 22 that have no magnetic order. Its competing phases and elements may have used any of our builds. Put on one zero, their energies agreed within 0.13 meV per atom in nine of ten, but about one magnetic run in fifty ended in another state."}, "notes": ["The moments are spins alone, and a site's is that within a sphere whose radius is about 0.4 of its atom's shortest bond.", "A label such as Pd1 counts that element's sites, in the structure's order.", "The values with spin–orbit coupling rest on a further run, with no atom moved and the spins started along c. All the others leave it out.", "Moments that are too large can reverse the polarisation's sign, as they do in iron.", "r²SCAN puts the magnetic metals Cr, Fe and Co too low in energy beside many of their compounds, so one that has been made can seem unstable, most of all where that element is among its competing phases.", "In our tests r²SCAN made most magnetic metals' net moments too large, a few by over half. A weak moment can be several times too large, and even a large one may not be real."], "caution": "Some of these results are doubtful; see the notes after them.", "structure": {"cell": {"a": 8.679, "b": 3.888, "c": 7.755, "beta": 116.57}, "sites": [["Co", "2a", 0, 0, 0], ["Pd", "4i", 0.2484, 0, 0.3702], ["Pd", "4i", 0.2505, 0, 0.8782], ["Pd", "4i", 0.4993, 0, 0.7566], ["Pt", "2c", 0, 0, 0.5]], "relaxed_in": "r²SCAN", "starting_structure": "a calculated one from the Alexandria database"}, "values": {"magnetic_order": "ferromagnetic", "kind_of_order_is_decided_in_this_method": true, "net_moment_μB_per_formula_unit": 4.52, "magnetisation_T": 0.45, "site_moments_μB": {"Co": 2.36, "Pd1": 0.35, "Pd2": 0.35, "Pd3": 0.29, "Pt": 0.4}, "spin_polarisation_at_fermi_level_percent": -54, "with_spin_orbit": {"sizes_of_spin_moments_μB": {"Co": 2.36, "Pd": 0.28, "Pt": 0.32}, "net_spin_moment_μB_per_formula_unit": 4.18}, "without_it_on_the_same_k_points": {"sizes_of_spin_moments_μB": {"Co": 2.37, "Pd": 0.32, "Pt": 0.39}, "net_spin_moment_μB_per_formula_unit": 4.46}, "list_of_orders": [{"order": "parallel spins", "energy_meV_per_magnetic_atom": 0}, {"order": "spins opposed in none of the Co–Co pairs at 3.89 Å, none at 4.76 Å and 1/4 at 7.26 Å", "energy_meV_per_magnetic_atom": 26}, {"order": "spins opposed in none of the Co–Co pairs at 3.89 Å, none at 4.76 Å and half at 7.26 Å", "energy_meV_per_magnetic_atom": 49}, {"order": "spins opposed in half of the Co–Co pairs at 3.89 Å, 1/4 at 4.76 Å and half at 7.26 Å", "energy_meV_per_magnetic_atom": 63}, {"order": "spins opposed in all of the Co–Co pairs at 3.89 Å, half at 4.76 Å and half at 7.26 Å", "energy_meV_per_magnetic_atom": 75}]}, "ground_state": {"method": "r²SCAN", "program": "dft", "energy_above_hull_meV_per_atom": 28}, "notes_on_the_results": {"notes": ["By their coarse meshes of k-points, the list's energies can be several meV off.", "The polarisation is averaged over about 0.1 eV, and is negative since it favours the minority spin.", "This is the lowest state found from ten collinear starts. The list's distances and energies, per Co, are from rougher runs with fewer k-points, on the structure relaxed from parallel spins. With the two compared states relaxed and with the full k-points, the best other state of short period (spins opposed in none of the pairs at 3.89 Å, none at 4.76 Å and half at 7.26 Å) lies 45 meV per Co higher. An order that turns over less often, as with two layers up and two down, or unevenly, as with one spin in four, lies closer to parallel spins, at +23 meV per Co with the full k-points, but isn't counted as the best other state. The list leaves out further states, from +79 up."]}}